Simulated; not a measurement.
{"formula": "ZnAl2S4", "space_group": "Fd-3m", "property": "Raman spectrum", "method": {"name": "harmonic modes at Γ, from force constants, Born charges and Raman tensors by perturbation theory in r²SCAN, with Placzek's formula for a powder's areas at 532 nm and 300 K, off resonance", "program": "The DFT code, with our own scripts for the modes, their symmetries and their areas", "known_error": "In our tests on 40 insulators, half of 110 measured Raman lines were met within 1.4%, and nine in ten within 7%; the line of largest area was the one that is measured strongest in 8 of 10 crystals (whose spectra we took from memory), and no efficiency was set against a measured one."}, "notes": ["Strongest means of largest area. Widths aren't calculated, and a narrow line may stand taller.", "Only a few kinds of bond are examined in naming a mode's motion, so it may also stretch others.", "The remaining notes are on the crystal's structure and ground state.", "The gap in r²SCAN is typically 20 to 30% too narrow, by our tests."], "caution": "Some of these results are doubtful; see the notes after them.", "structure": {"origin_choice": 2, "cell": {"a": 10.017}, "sites": [["Zn", "8a", 0.125, 0.125, 0.125], ["Al", "16d", 0.5, 0.5, 0.5], ["S", "32e", 0.2593, 0.2593, 0.2593]], "relaxed_in": "r²SCAN", "starting_structure": "a measured one from the Crystallography Open Database"}, "values": {"lines_allowed_by_symmetry": 5, "strongest_line_cm-1": 132, "strongest_line_percent_of_area": 57, "strongest_line_efficiency_1e-9_per_cm_per_sr": 42, "total_efficiency_1e-9_per_cm_per_sr": 74, "lines": [{"frequency_cm-1": 132, "symmetry": "T2g", "area_percent_of_strongest": 100, "kinetic_energy_and_motion": "Zn 85%, S 15%"}, {"frequency_cm-1": 223, "symmetry": "Eg", "area_percent_of_strongest": 20, "kinetic_energy_and_motion": "S 100%"}, {"frequency_cm-1": 280, "symmetry": "T2g", "area_percent_of_strongest": 10, "kinetic_energy_and_motion": "S 89%; stretches Zn–S and Al–S"}, {"frequency_cm-1": 349, "symmetry": "T2g", "area_percent_of_strongest": 39, "kinetic_energy_and_motion": "S 96%"}, {"frequency_cm-1": 410, "symmetry": "A1g", "area_percent_of_strongest": 6, "kinetic_energy_and_motion": "S 100%; stretches Zn–S"}], "optical_modes_by_where_symmetry_allows_them": {"Raman": "A1g + Eg + 3T2g", "infrared": "4T1u", "neither Raman nor infrared": "2A2u + 2Eu + T1g + 2T2u"}, "mean_electronic_permittivity": 5.8}, "ground_state": {"method": "r²SCAN", "program": "dft", "energy_above_hull_meV_per_atom": 0, "magnetic_order": "none"}, "notes_on_the_results": {"notes": ["With a least direct gap of only 2.93 eV in r²SCAN, the Raman strengths are rough, and in our test a gap of 1.2 eV gave ZnO the wrong strongest line. They grow fast as a gap narrows, so any error in the gap shows in them, and a laser of 2.33 eV that is near the real gap, or above it, gives other strengths, by resonance.", "A separate calculation of its harmonic spectrum, by frozen waves, found no imaginary mode at its own wavevectors."]}, "run_times": {"this_property": ["r²SCAN DFPT Γ-point phonons, permittivity and Born charges with their ground state (14 atoms, 4×4×4 k-mesh, further k-points of its own for the field's response): 23 s on 16 vCPUs (Intel Xeon).", "r²SCAN DFPT Raman tensors and χ⁽²⁾ with their ground state (14 atoms, 4×4×4 k-mesh, further k-points of its own for the field's response): 21 s on 16 vCPUs (Intel Xeon).", "Together these used 12 vCPU-minutes."]}}